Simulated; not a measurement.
{"formula": "La4B4Cl5", "space_group": "C2/m", "property": "relaxed structure and formation energy", "method": {"name": "r²SCAN", "program": "dft", "known_error": "On oxides and halides in our tests, it missed measured formation enthalpies by 0.07 eV per atom and volumes by 1% on average. Its competing phases and elements may have used one too. Put on one zero, their energies agreed within 0.13 meV per atom in nine of ten, but about one magnetic run in fifty ended in another state."}, "notes": ["A learned potential took the relaxation's first steps, and DFT finished it. No distortion of lower symmetry was looked for, except any that an order of spins or orbitals brings, so the crystal may be unstable against one.", "The hull is built from a list of measured and predicted phases of these elements, in the same method. Most of those were relaxed by a learned potential and then loosely by DFT, which in a few left the potential's cell as it was.", "The states at the Fermi level are averaged over about 0.1 eV.", "A label such as La1 counts that element's sites, in the structure's order.", "The formation energy is relative to double hcp La, α-rhombohedral B and Cl₂ molecules.", "The relaxed crystal is itself among the listed phases, one from the Materials Project."], "structure": {"cell": {"a": 16.796, "b": 4.27, "c": 9.365, "beta": 120.67}, "sites": [["La", "4i", 0.1604, 0, 0.2368], ["La", "4i", 0.4397, 0, 0.2036], ["B", "4g", 0, 0.3149, 0], ["B", "4i", 0.0239, 0, 0.9225], ["Cl", "2c", 0, 0, 0.5], ["Cl", "4i", 0.248, 0, 0.8498], ["Cl", "4i", 0.3503, 0, 0.5548]], "relaxed_in": "r²SCAN", "before_relaxation": {"source": "a calculated one from the Materials Project", "space_group": "C2/m", "cell": {"a": 16.663, "b": 4.272, "c": 9.302, "beta": 120.31}, "sites": [["La", "4i", 0.1602, 0, 0.2387], ["La", "4i", 0.4373, 0, 0.2032], ["B", "4g", 0, 0.3155, 0], ["B", "4i", 0.0244, 0, 0.9237], ["Cl", "2c", 0, 0, 0.5], ["Cl", "4i", 0.246, 0, 0.8481], ["Cl", "4i", 0.3517, 0, 0.5525]]}}, "values": {"formation_energy_eV_per_atom": -1.768, "energy_above_hull_meV_per_atom": 0, "cohesive_energy_eV_per_atom": 5.38, "band_gap_eV": 0.0, "states_at_fermi_level_per_eV_per_atom": 0.07, "unenhanced_sommerfeld_coefficient_mJ_per_K2_per_mol_of_atoms": 0.16, "density_g_per_cm3": 4.46, "volume_Å3_per_atom": 22.22, "magnetic_order": "none", "dimensions_of_bonding": 3, "is_polar": false, "nearest_neighbours_Å": {"B–B": 1.58, "La–B": 2.65, "La–Cl": 2.96}, "neighbours": {"La1": "4 B (1 at 2.65, 1 at 2.66 and 2 at 2.81 Å) and 5 Cl (2 at 2.96, 2 at 2.98 and 1 at 3.06 Å)", "La2": "4 B (2 at 2.66 and 2 at 2.69 Å) and 6 Cl (4 at 3.07 to 3.24 and 2 at 3.62 Å) [1 more Cl at 4.26 Å]", "B1": "3 B (1 at 1.58 and 2 at 1.67 Å) and 4 La (2 at 2.69 and 2 at 2.81 Å)", "B2": "3 B (2 at 1.67 and 1 at 1.99 Å, the nearest two 107° apart) and 4 La (1 at 2.65 and 3 at 2.66 Å)", "Cl1": "4 La at 3.23 Å", "Cl2": "5 La (2 at 2.98, 1 at 3.24 and 2 at 3.62 Å)", "Cl3": "4 La (2 at 2.96, 1 at 3.06 and 1 at 3.07 Å)"}, "lowest_mixture_of_other_formulas": [{"formula": "La2B3Cl", "space_group": "P-6m2", "share_of_atoms": 0.607, "formation_energy_eV_per_atom": -1.054, "structure_is_from": "the Materials Project"}, {"formula": "LaCl3", "space_group": "P6_3/m", "share_of_atoms": 0.356, "formation_energy_eV_per_atom": -2.794, "structure_is_from": "the Materials Project"}, {"formula": "La4BCl4", "space_group": "C2/m", "share_of_atoms": 0.036, "formation_energy_eV_per_atom": -1.796, "structure_is_from": "Alexandria"}], "energy_above_that_mixture_meV_per_atom": -67}, "notes_on_the_results": {"notes": ["Another structure of this formula, in space group C2/m too, is level with the crystal, and its volume is about 9% larger.", "No lower state came from starting with parallel spins."]}, "run_times": {"relaxation_and_ground_state": ["r²SCAN single point, 2 runs (13 atoms): 16 s (120 k-points, light settings) and 18 s (40 k-points, spin-polarised) on 4 vCPUs (AMD EPYC).", "r²SCAN single point, 3 runs (13 atoms): from 9 s to 11 s (both of those: 120 k-points, spin-polarised, light settings) on 16 vCPUs (AMD EPYC), summing to 30 s.", "r²SCAN relaxation (13 atoms, 135 k-points, 6 steps): 14 s on 16 vCPUs (AMD EPYC).", "r²SCAN single point with band energies (13 atoms, 144 k-points, bands at 225 k-points): 24 s on 16 vCPUs (AMD EPYC).", "Together these used 20 vCPU-minutes."]}}